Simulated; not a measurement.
{"formula": "Mg2CdS3", "space_group": "Fdd2", "property": "surface energy and band edges", "of": {"face": "(0 1 0)", "termination": "MgCdS2, with S at 1.92 Å beneath it as cut"}, "method": {"name": "r²SCAN on a slab, with HSE06 for the band edges that are marked so", "program": "dft", "known_error": "In our tests on ten faces, ionisation energies were on average 0.4 eV off in HSE06 and 0.8 in r²SCAN, and up to 1.1 and 1.7 too low (MgO), and seven faces' affinities 0.3 and 0.4 eV off on average, and up to 0.9 and 1.2; the surface energy is untested."}, "notes": ["The band edges are the crystal's own, and leave out the face's states in the gap.", "The cut breaks 4.3 Cd–S (2.54 Å) and 4.3 Mg–S (2.45 Å) bonds per nm², for the two new faces together.", "The slab is bare and stoichiometric. A learned potential (PET-OMat) chose its cut and starting positions, from which r²SCAN relaxed it, with its middle held. A reconstruction may have been missed.", "The remaining notes are on the crystal's structure and ground state.", "The gap in r²SCAN is typically 20 to 30% too narrow, by our tests."], "values": {"surface_energy_J_per_m2": 0.58, "ionisation_energy_eV": 6.71, "electron_affinity_eV": 3.63, "ionisation_energy_hse06_eV": 7.1, "electron_affinity_hse06_eV": 3.52, "gap_at_face_eV": 2.96, "filled_surface_states_above_valence_top_eV": 0.11, "tensile_surface_stress_averaged_over_directions_N_per_m": 0.0, "outer_atoms_move_out_from_slab_middle_A": {"S": 0.11, "Cd": -0.4, "Mg": -0.38}}, "structure": {"cell": {"a": 8.102, "b": 24.308, "c": 11.464}, "sites": [["Mg", "8a", 0, 0, 0], ["Mg", "8a", 0, 0, 0.4994], ["Mg", "16b", 0.0008, 0.166, 0.4989], ["Cd", "16b", 0.0007, 0.3319, 0.4992], ["S", "16b", 0.0003, 0.2464, 0.3703], ["S", "16b", 0.0077, 0.0814, 0.8751], ["S", "16b", 0.0073, 0.4171, 0.8775]], "relaxed_in": "r²SCAN", "starting_structure": "a calculated one from the Alexandria database", "slab": {"atoms": 48, "thickness_A": 24.3, "surface_cell": {"a": 7.02, "b": 7.02, "gamma": 109.5}}}, "ground_state": {"method": "r²SCAN", "program": "dft", "energy_above_hull_meV_per_atom": 21, "magnetic_order": "none"}, "run_times": {"this_property": ["The learned potential PET-OMat, first guess at the structure, which DFT may not use (24 atoms): 7 s on 4 vCPUs (Intel Xeon).", "The learned potential PET-OMat, screening and relaxations of candidate slabs, 4 runs: from 12 s (at most 128 atoms) to 7.8 min (at most 128 atoms, 14 faces) on 16 vCPUs (AMD EPYC), summing to 11 min.", "r²SCAN relaxation in a fixed cell, 2 runs (cell with vacuum, 4 steps): 56 s (24 atoms, 9 k-points) and 3.2 min (72 atoms, 4 k-points) on 4 vCPUs (Intel Xeon 6975P-C).", "r²SCAN relaxation in a fixed cell, 3 runs (cell with vacuum): from 24 s (48 atoms, 9 k-points, 5 steps) to 2.4 min (120 atoms, 4 k-points, 5 steps) on 16 vCPUs, summing to 4.2 min.", "r²SCAN relaxation in a fixed cell (144 atoms, 1 k-point, cell with vacuum, 4 steps): 6 s on one H100 GPU.", "r²SCAN single point, 6 runs: from 17 s (24 atoms, 4 k-points, cell with vacuum) to 1.9 min (72 atoms, 4 k-points, cell with vacuum) on 4 vCPUs, summing to 5.0 min.", "r²SCAN single point, 7 runs (cell with vacuum): from 23 s (72 atoms, 2 k-points) to 4.1 min (216 atoms, 4 k-points) on 16 vCPUs, summing to 13 min.", "r²SCAN single point with band energies, 3 runs (cell with vacuum): from 93 s (48 atoms, 9 k-points, bands at 20 k-points) to 29 min (216 atoms, 4 k-points, bands at 14 k-points) on 16 vCPUs (Intel Xeon), summing to 39 min.", "r²SCAN single point with band energies (24 atoms, 15 k-points, bands at 1 k-point): 33 s on 4 vCPUs (Intel Xeon).", "HSE06 single point (24 atoms, 15 k-points): 22 s on 16 vCPUs (AMD EPYC).", "HSE06 single point, 3 runs (cell with vacuum): from 20 s (24 atoms, 4 k-points) to 5.5 min (144 atoms, 1 k-point) on 16 vCPUs (Intel Xeon), summing to 7.8 min.", "Together these used 21 vCPU-hours and 6 s of an H100.", "These runs were for 3 cuts of its faces together."]}}